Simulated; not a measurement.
{"formula": "Ag5Zn2In2", "space_group": "P-1", "property": "Bader charges", "method": {"name": "r²SCAN, with Bader's analysis of the density", "program": "our DFT code", "known_error": "In our tests on over 100 crystals, our DFT code's and VASP's mean charges of an element differed by 0.01 e in the median, and by about 0.3 e at most, in perchlorates, where our DFT code's match a calculation with all the electrons."}, "notes": ["Sites are numbered by element in the order of the structure's list, and are given only where an element's atoms differ by 0.05 e or more.", "A Bader charge is not an oxidation state: in a salt it's usually smaller, and in an alloy it also counts how the atoms share the space.", "Our own script averages the atoms' charges, and gives any maximum of the density on a bond between two like atoms of a non-metal or metalloid to those atoms.", "Electrons between the atoms, as in an electride, count as an atom's unless the density has a maximum there."], "values": {"mean_charges_e": {"Ag": -0.19, "Zn": 0.24, "In": 0.23}, "charges_of_unlike_sites_e": {"Ag1": -0.26, "Ag2": -0.16, "Ag3": -0.19}, "mean_basin_volumes_Å3": {"Ag": 18.6, "Zn": 14.7, "In": 19.4}}, "structure": {"cell": {"a": 4.92, "b": 5.272, "c": 7.434, "alpha": 94.84, "beta": 103.7, "gamma": 117.93}, "sites": [["Ag", "1a", 0, 0, 0], ["Ag", "2i", 0.1228, 0.2283, 0.663], ["Ag", "2i", 0.4366, 0.8591, 0.6507], ["Zn", "2i", 0.2096, 0.42, 0.3445], ["In", "2i", 0.3384, 0.6767, 0.011]], "relaxed_in": "r²SCAN", "starting_structure": "a calculated one from the Alexandria database"}, "ground_state": {"method": "r²SCAN", "program": "our DFT code", "energy_above_hull_meV_per_atom": 81, "magnetic_order": "none"}, "run_times": {"this_property": ["Our DFT code, r²SCAN single point with Bader charges (9 atoms, 600 k-points): 25 s on 16 vCPUs (AMD EPYC)."]}}